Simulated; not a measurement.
{"formula": "TiV2W2", "space_group": "P2_1/m", "property": "relaxed structure and formation energy", "method": {"name": "r²SCAN", "program": "our DFT code", "known_error": "On magnetic metals in our tests, it missed measured formation enthalpies by 0.08 eV per atom and volumes by 2% on average. Its competing phases and elements may have used any of our builds. Put on one zero, their energies agreed within 0.13 meV per atom in nine of ten, but about one magnetic run in fifty ended in another state."}, "notes": ["A learned potential took the relaxation's first steps, and DFT finished it. No distortion of lower symmetry was looked for, except any that an order of spins or orbitals brings, so the crystal may be unstable against one.", "The values with spin–orbit coupling rest on a further run, with no atom moved and the spins started along c. All the others leave it out. In our tests on six compounds, our DFT code and VASP differed by 0.01 eV per atom on average in the coupling's effect on the formation energy.", "The hull is built from a list of measured and predicted phases of these elements, in the same method. Most of those were relaxed by a learned potential and then loosely by DFT, which in a few left the potential's cell as it was.", "In our tests the cohesive energies of 22 transition metals missed by 0.4 eV per atom on average, and a compound carries its elements' errors in proportion.", "The states at the Fermi level are averaged over about 0.1 eV.", "A label such as V1 counts that element's sites, in the structure's order.", "The formation energy is relative to ω-Ti (lower in r²SCAN than its usual form), bcc V and bcc W.", "Our list of phases has no other structure of this formula, so none was compared.", "r²SCAN can give a metal moments that are too large, or that the real one lacks, and can choose the wrong order."], "structure": {"cell": {"a": 5.146, "b": 4.39, "c": 6.782, "beta": 102.55}, "sites": [["Ti", "2e", 0.2438, 0.25, 0.253], ["V", "2e", 0.0571, 0.25, 0.8454], ["V", "2e", 0.8363, 0.25, 0.4514], ["W", "2e", 0.4446, 0.25, 0.651], ["W", "2e", 0.6568, 0.25, 0.0449]], "relaxed_in": "r²SCAN", "before_relaxation": {"source": "a calculated one from the Alexandria database", "space_group": "P2_1/m", "cell": {"a": 5.164, "b": 4.398, "c": 6.809, "beta": 102.32}, "sites": [["Ti", "2e", 0.2435, 0.25, 0.2525], ["V", "2e", 0.0561, 0.25, 0.8455], ["V", "2e", 0.8396, 0.25, 0.4525], ["W", "2e", 0.4432, 0.25, 0.6507], ["W", "2e", 0.6595, 0.25, 0.0457]]}}, "values": {"formation_energy_eV_per_atom": -0.016, "energy_above_hull_meV_per_atom": 51, "cohesive_energy_eV_per_atom": 6.01, "band_gap_eV": 0.0, "states_at_fermi_level_per_eV_per_atom": 1.05, "unenhanced_sommerfeld_coefficient_mJ_per_K2_per_mol_of_atoms": 2.48, "density_g_per_cm3": 11.49, "volume_Å3_per_atom": 14.96, "magnetic_order": "antiferromagnetic", "kind_of_order_is_decided_in_this_method": true, "net_moment_μB_per_formula_unit": 0.0, "formation_energy_with_spin_orbit_eV_per_atom": -0.005, "band_gap_with_spin_orbit_eV": 0.0, "states_at_fermi_level_with_spin_orbit_per_eV_per_atom": 1.05, "dimensions_of_bonding": 3, "is_polar": false, "nearest_neighbours_Å": {"V–W": 2.62, "Ti–W": 2.67}, "neighbours": {"Ti": "7 W at 2.67 to 3.10 Å and 7 V at 2.69 to 3.06 Å", "V1": "6 W (4 at 2.62 to 2.70 and 2 at 3.09 to 3.14 Å), 5 V (1 at 2.67, 2 at 3.11 and 2 at 3.18 Å) and 3 Ti (2 at 2.69 and 1 at 2.72 Å)", "V2": "5 W (4 at 2.64 to 2.71 and 1 at 3.13 Å), 5 V (1 at 2.67, 2 at 2.76 and 2 at 3.11 Å) and 4 Ti (1 at 2.73, 1 at 3.05 and 2 at 3.06 Å)", "W1": "6 V (4 at 2.62 to 2.66 and 2 at 3.13 to 3.14 Å), 5 W (1 at 2.66, 2 at 3.13 and 2 at 3.14 Å) and 3 Ti (1 at 2.67 and 2 at 2.71 Å)", "W2": "5 V (4 at 2.66 to 2.71 and 1 at 3.09 Å), 5 W (1 at 2.66, 2 at 2.71 and 2 at 3.13 Å) and 4 Ti (1 at 2.79, 1 at 3.04 and 2 at 3.10 Å)"}, "lowest_mixture_of_other_formulas": [{"formula": "V4W5", "space_group": "C2/m", "share_of_atoms": 0.72, "formation_energy_eV_per_atom": -0.09, "structure_is_from": "OQMD"}, {"formula": "Ti", "share_of_atoms": 0.16}, {"formula": "TiV2", "space_group": "I4/mmm", "share_of_atoms": 0.12, "formation_energy_eV_per_atom": -0.016, "structure_is_from": "Alexandria"}], "energy_above_that_mixture_meV_per_atom": 51}, "run_times": {"relaxation_and_ground_state": ["The learned potential PET-OMat, first guess at the structure, which DFT may not use (10 atoms): 10 s on 4 vCPUs (AMD EPYC).", "Our DFT code, r²SCAN single point, 2 runs (10 atoms): 14 s (224 k-points, light settings) and 22 s (60 k-points, spin-polarised) on 4 vCPUs (AMD EPYC).", "Our DFT code, r²SCAN single point, 17 runs (spin-polarised): from 10 s (10 atoms, 240 k-points, light settings) to 56 s (20 atoms, 288 k-points) on 16 vCPUs (AMD EPYC), summing to 7.7 min.", "Our DFT code, r²SCAN relaxation, 2 runs (spin-polarised, 6 steps): 29 s (10 atoms, 240 k-points) and 44 s (20 atoms, 140 k-points) on 16 vCPUs (AMD EPYC).", "Our DFT code, r²SCAN single point with band energies (20 atoms, 288 k-points, bands at 234 k-points, spin-polarised): 90 s on 16 vCPUs (AMD EPYC).", "Our DFT code, r²SCAN single point with density of states (20 atoms, 72 k-points, 576-point k-mesh for the density of states, spin-polarised): 43 s on 16 vCPUs (AMD EPYC).", "Our DFT code, r²SCAN+SOC single point with density of states (20 atoms, 72 k-points, 576-point k-mesh for the density of states): 3.0 min on 16 vCPUs (AMD EPYC).", "Together these used 3.8 vCPU-hours."]}}